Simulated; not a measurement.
{"formula": "AuO(OH)", "space_group": "P-1", "property": "relaxed structure and formation energy", "method": {"name": "r²SCAN", "program": "our DFT code", "known_error": "On oxides and halides in our tests, it missed measured formation enthalpies by 0.07 eV per atom and volumes by 1% on average. Its competing phases and elements may have used any of our builds. Put on one zero, their energies agreed within 0.13 meV per atom in nine of ten, but about one magnetic run in fifty ended in another state."}, "notes": ["A learned potential took the relaxation's first steps, and DFT finished it. No distortion of lower symmetry was looked for, except any that an order of spins or orbitals brings, so the crystal may be unstable against one.", "The values with spin–orbit coupling rest on a further run, with no atom moved. All the others leave it out. In our tests on six compounds, our DFT code and VASP differed by 0.01 eV per atom on average in the coupling's effect on the formation energy.", "The hull is built from a list of measured and predicted phases of these elements, in the same method. Most of those were relaxed by a learned potential and then loosely by DFT, which in a few left the potential's cell as it was.", "In our tests the cohesive energies of 22 transition metals missed by 0.4 eV per atom on average, and a compound carries its elements' errors in proportion.", "The formation energy leaves out zero-point energy, which matters with so much hydrogen.", "A label such as Au1 counts that element's sites, in the structure's order.", "The formation energy is relative to fcc Au, O₂ molecules and H₂ molecules.", "The relaxed crystal is itself among the listed phases, one from the Materials Project."], "caution": "Some of these results are doubtful; see the notes after them.", "values": {"formation_energy_eV_per_atom": -0.464, "energy_above_hull_meV_per_atom": 18, "cohesive_energy_eV_per_atom": 3.32, "band_gap_eV": 1.07, "gap_is_direct": false, "least_direct_gap_eV": 1.47, "density_g_per_cm3": 8.17, "volume_Å3_per_atom": 11.68, "magnetic_order": "none", "formation_energy_with_spin_orbit_eV_per_atom": -0.485, "band_gap_with_spin_orbit_eV": 1.1, "least_direct_gap_with_spin_orbit_eV": 1.48, "dimensions_of_bonding": 3, "is_polar": false, "nearest_neighbours_Å": {"O–H": 1.08, "Au–O": 1.99}, "neighbours": {"Au1": "4 O (2 at 1.99 and 2 at 2.00 Å) [AuO₄ square]", "Au2": "4 O (2 at 1.99 and 2 at 2.00 Å) [AuO₄ square]", "O1": "1 H at 1.36 Å and 2 Au at 1.99 Å (Au–O–Au 115°)", "O2": "1 H at 1.08 Å and 2 Au at 2.00 Å (Au–O–Au 117°)", "H": "2 O at 1.08 and 1.36 Å (167° apart)"}, "shortest_distances_of_other_pairs_Å": {"Au–Au": 3.36}, "lowest_mixture_of_other_formulas": [{"formula": "Au2O3", "space_group": "Fdd2", "share_of_atoms": 0.625, "formation_energy_eV_per_atom": -0.144, "structure_is_from": "the Materials Project"}, {"formula": "H2O", "space_group": "Cmc2_1", "share_of_atoms": 0.375, "formation_energy_eV_per_atom": -1.045, "structure_is_from": "the Materials Project"}], "energy_above_that_mixture_meV_per_atom": 18}, "structure": {"cell": {"a": 4.085, "b": 4.625, "c": 5.393, "alpha": 91.59, "beta": 90.8, "gamma": 113.4}, "sites": [["Au", "1a", 0, 0, 0], ["Au", "1f", 0.5, 0, 0.5], ["O", "2i", 0.0558, 0.7765, 0.297], ["O", "2i", 0.2487, 0.7829, 0.8002], ["H", "2i", 0.0826, 0.5389, 0.7523]], "relaxed_in": "r²SCAN", "before_relaxation": {"source": "a calculated one from the Materials Project", "space_group": "P-1", "cell": {"a": 4.076, "b": 4.66, "c": 5.405, "alpha": 92.28, "beta": 90.18, "gamma": 114.89}, "sites": [["Au", "1a", 0, 0, 0], ["Au", "1f", 0.5, 0, 0.5], ["O", "2i", 0.0464, 0.7778, 0.2973], ["O", "2i", 0.2407, 0.7788, 0.7978], ["H", "2i", 0.0721, 0.5137, 0.7506]]}}, "notes_on_the_results": {"notes": ["Through its 4 O, each Au shares corners with 4 Au (Au–O–Au 115 to 117°).", "Learned potentials relaxed some other structures of this formula and put them higher, and DFT didn't calculate them, so one may still be lower. The nearest is in space group Pmn2_1, and is estimated to lie about 30 meV per atom higher.", "No moments survive from a start with parallel spins.", "The band gap is indirect, from Γ to a point near k = (0.11, 0.33, 0.22). The least direct gap lies at a point near k = (−0.07, 0.37, 0.23). Here k is in the reciprocal axes of the conventional cell.", "In our tests on compounds of Rh, Ir, Pd, Pt or Au with oxygen or a halogen, so narrow a gap in r²SCAN was typically 45 to 65% narrower than HSE06's, which may itself be too wide."]}, "run_times": {"relaxation_and_ground_state": ["Our DFT code, r²SCAN single point, 3 runs (8 atoms): from 8 s (64 k-points) to 28 s (432 k-points) on 4 vCPUs (Intel Xeon), summing to 53 s.", "Our DFT code, r²SCAN relaxation (8 atoms, 120 k-points, 9 steps): 10 s on 16 vCPUs (Intel Xeon).", "Our DFT code, r²SCAN single point with band energies (8 atoms, 120 k-points, bands at 322 k-points): 6 s on 16 vCPUs (Intel Xeon).", "Our DFT code, r²SCAN single point with band energies, 2 runs (8 atoms, 120 k-points): 11 s (bands at 30 k-points) and 15 s (bands at 37 k-points) on 4 vCPUs (Intel Xeon).", "Our DFT code, r²SCAN+SOC single point with band energies (8 atoms, 64 k-points, bands at 15 k-points): 4 s on 16 vCPUs (AMD EPYC).", "Together these used 11 vCPU-minutes."]}}